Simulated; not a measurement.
{"formula": "SrPdVO5", "space_group": "P-1", "property": "lattice thermal conductivity", "of": {"temperature_K": 300}, "method": {"name": "the phonons' Boltzmann equation with three-phonon, four-phonon and isotope scattering but none by spins, and wave-like tunnelling between branches, on forces from r²SCAN", "program": "The DFT code, phono3py 4.13 and FourPhonon 1.3, with our own scripts for the force constants", "known_error": "In our test of r²SCAN near 300 K on 44 crystals that are bonded in three dimensions, it lay typically 13% above single crystals' measured values and 50% above polycrystals', and one in ten was off by a factor of 2. None of those was a metal or a magnet, or held hydrogen."}, "notes": ["The crystal is taken as perfectly ordered, and any mixing of its elements on one kind of site, as in a solid solution, would usually lower the conductivity, and greatly if their masses differ widely.", "The conductivity is a mean over directions, for the perfect lattice as it is at 0 K, whether or not that survives to this temperature.", "The force constants were fitted to the forces in 70 randomly displaced supercells, with Born charges found by perturbation theory with PBEsol+U, on the crystal as relaxed in that, with a U of 3.5 eV on Pd and 2.4 eV on V.", "The strongest bonds set the cubic forces' share, which says little of a loosely held atom.", "The carriers' medians are weighted by the heat that each mode carries, and that of the free path needn't be the product of the other two. These medians follow whichever modes still carry the heat, so more scattering can raise them.", "Branches are counted from the lowest at each wavevector.", "The phonons' mesh has 441 wavevectors, and a listed mode's share of the heat is that of all its equivalent wavevectors together. The modes nearest Γ also stand for the longer waves that the mesh misses, so their shares, and those of the lowest frequencies, depend on the mesh.", "Tunnelling between branches is in the conductivity, and is left out of the shares of the heat and of the medians.", "An element's sites are numbered in the order in which the structure lists them.", "The heat capacity and the diffusivity too are the vibrations' alone.", "Wavevectors q are in the reciprocal axes of the conventional cell.", "The remaining notes are on the crystal's structure and ground state.", "r²SCAN can choose the wrong magnetic order, or give one to a crystal that really has none."], "caution": "The crystal's structure or ground state is in some doubt; see the notes after the results.", "structure": {"cell": {"a": 5.821, "b": 6.175, "c": 7.053, "alpha": 107.26, "beta": 97.96, "gamma": 111.49}, "sites": [["Sr", "2i", 0.3467, 0.6828, 0.2273], ["Pd", "1a", 0, 0, 0], ["Pd", "1b", 0, 0, 0.5], ["V", "2i", 0.3308, 0.661, 0.7399], ["O", "2i", 0.0578, 0.9042, 0.2374], ["O", "2i", 0.0991, 0.6717, 0.865], ["O", "2i", 0.2588, 0.3626, 0.576], ["O", "2i", 0.3739, 0.8514, 0.6096], ["O", "2i", 0.391, 0.255, 0.0688]], "relaxed_in": "r²SCAN", "starting_structure": "a calculated one from the Alexandria database"}, "values": {"conductivity_W_per_m_K": 4.3, "conductivity_by_axis_W_per_m_K": {"a": 3.5, "b": 3.6, "c": 5.2}, "principal_conductivities_W_per_m_K": [2.9, 4.7, 5.3], "isotopically_pure_conductivity_W_per_m_K": 4.3, "conductivity_in_100_nm_grains_W_per_m_K": 3.2, "conductivity_by_axis_within_one_100_nm_grain_W_per_m_K": {"a": 2.6, "b": 2.7, "c": 4.2}, "frequency_below_which_heat_is_carried_in_100_nm_grains_cm-1": {"50%": 68, "90%": 297}, "percent_of_heat_by_the_lowest_three_branches_in_100_nm_grains": 63, "lattice_thermal_diffusivity_mm2_per_s": 1.8, "isochoric_heat_capacity_MJ_per_m3_K": 2.35, "heat_carriers": {"median_free_path_nm": 24, "median_speed_km_per_s": 2.8, "median_lifetime_ps": 7.7, "percent_of_heat_capacity_that_carries_half_the_heat": 1.0}, "frequency_below_which_heat_is_carried_cm-1": {"50%": 56, "90%": 209}, "percent_of_heat_by_frequency_cm-1": {"0 to 50": 43, "50 to 100": 33, "100 to 150": 10, "150 to 200": 4, "200 to 250": 2, "250 to 300": 1, "300 to 350": 1, "350 to 400": 0, "400 to 450": 1, "450 to 500": 2, "over 500": 4}, "percent_of_heat_by_branch": {"1": 24, "2": 32, "3": 17, "4": 3, "5": 2, "6": 2, "7 to 48": 21}, "modes_that_carry_the_most_heat": [{"branch": 2, "at": "q = (0, 0, 1/7)", "equivalent_wavevectors": 2, "frequency_cm-1": 21, "speed_km_per_s": 4.0, "lifetime_ps": 70, "percent_of_heat": 4.2}, {"branch": 3, "at": "q = (1/9, 0, 0)", "equivalent_wavevectors": 2, "frequency_cm-1": 38, "speed_km_per_s": 5.2, "lifetime_ps": 22, "percent_of_heat": 2.1}, {"branch": 3, "at": "q = (0, 0, 1/7)", "equivalent_wavevectors": 2, "frequency_cm-1": 40, "speed_km_per_s": 5.5, "lifetime_ps": 16, "percent_of_heat": 1.8}, {"branch": 2, "at": "q = (1/9, 0, −1/7)", "equivalent_wavevectors": 2, "frequency_cm-1": 28, "speed_km_per_s": 4.0, "lifetime_ps": 31, "percent_of_heat": 1.8}, {"branch": 3, "at": "q = (0, 1/7, −1/7)", "equivalent_wavevectors": 2, "frequency_cm-1": 47, "speed_km_per_s": 5.0, "lifetime_ps": 16, "percent_of_heat": 1.7}, {"branch": 1, "at": "q = (1/9, 0, 0)", "equivalent_wavevectors": 2, "frequency_cm-1": 17, "speed_km_per_s": 2.7, "lifetime_ps": 61, "percent_of_heat": 1.6}, {"branch": 3, "at": "q = (0, 1/7, 0)", "equivalent_wavevectors": 2, "frequency_cm-1": 51, "speed_km_per_s": 5.5, "lifetime_ps": 13, "percent_of_heat": 1.6}, {"branch": 2, "at": "q = (1/9, −1/7, 0)", "equivalent_wavevectors": 2, "frequency_cm-1": 23, "speed_km_per_s": 3.0, "lifetime_ps": 39, "percent_of_heat": 1.4}], "heat_capacity_weighted_anharmonic_linewidth_percent_of_frequency": 2.5, "cubic_forces_at_classical_thermal_displacements_percent_of_harmonic": 16, "four_phonon_percent_of_heat_carrying_phonons_scattering": 7, "tunnelling_percent_of_conductivity": 8}, "ground_state": {"method": "r²SCAN", "program": "dft", "energy_above_hull_meV_per_atom": 78, "magnetic_order": "antiferromagnetic"}, "notes_on_the_results": {"notes": ["The direction of the lowest principal value lies 33° from a.", "The forces are those of the antiferromagnetic state that was calculated, at 0 K. Its spins then have less symmetry than the crystal, so the fit averages the force constants over their domains, and misses the harmonic forces by 0.5%. Heat that the spins carry is left out, and so is their scattering of phonons. That scattering would lower the lattice's part, above all where the spins are disordered. In our test at 300 K, MnF₂, MnO and MnTe, and NiO and Fe₂O₃ with a U, came out at 0.7 to 1.4 times their measured conductivities, but Cr₂O₃ at 3.4 times.", "The conductivity would be 7% higher without four-phonon scattering, and 1% lower in the relaxation-time approximation.", "Our own correction for the longest sound waves, which phono3py's mesh samples poorly, gives 13% of the conductivity.", "The grains' walls are taken to scatter every phonon. The conductivity in grains includes 0.37 W/(m K) of tunnelling, which was calculated again with the walls' scattering added to the modes' widths. The values by axis within one grain include tunnelling.", "Tunnelling isn't calculated again for the mean values without four-phonon scattering and with one isotope of each element, but is held at 0.36 W/(m K).", "By the fitted force constants, the lowest optical mode at Γ is 83 cm⁻¹, with 75% of its kinetic energy on Sr and 15% on O; and the lowest mode of the waves that double the cell, at q = (0, 0, 1/2), is 55 cm⁻¹, moving the atoms mostly along a, with 35% of its kinetic energy on Sr, 24% on O, 24% on Pd (24% on Pd1) and 17% on V. A mode can be low because its atoms are heavy, so these shares needn't show which atom is held most loosely.", "A separate calculation of its harmonic spectrum, by frozen waves, found no imaginary mode at its own wavevectors.", "The remaining notes are on the crystal's structure and ground state.", "The crystal's relaxation began in space group C2/c with 16 atoms in the primitive cell, and didn't keep that symmetry.", "Against the structure on which the magnetic orders were first compared, the lowest one's relaxation strains the crystal by up to 5.7% and shifts atoms by up to 0.29 Å.", "Without a U, the gap in r²SCAN of a compound with moments on an open d shell can be several times too narrow."]}, "run_times": {"this_property": ["Drawing of randomly displaced supercells: 5 s on 4 vCPUs (Intel Xeon).", "r²SCAN single point, 74 runs (spin-polarised): from 34 s (96 atoms, 6 k-points) to 3.3 min (160 atoms, 2×2×2 k-mesh) on 16 vCPUs (AMD EPYC), summing to 1.9 h.", "PBEsol+U single point, 3 runs (32 atoms, spin-polarised): from 14 s (24 k-points) to 64 s (128 k-points) on 16 vCPUs (AMD EPYC), summing to 1.7 min.", "PBEsol+U search for the lowest filling of the orbitals (32 atoms, 8 k-points, spin-polarised, light settings): 36 s on 4 vCPUs (AMD EPYC).", "PBEsol+U relaxation, 2 runs (32 atoms, spin-polarised): 93 s (105 k-points, 2 steps) and 1.7 min (60 k-points, 11 steps) on 16 vCPUs.", "PBEsol+U single point with band energies, 2 runs (32 atoms, 105 k-points, spin-polarised): 1.7 min (bands at 75 k-points) and 2.8 min (bands at 216 k-points) on 16 vCPUs (AMD EPYC).", "PBEsol+U DFPT permittivity and Born charges with their ground state (32 atoms, 105 k-points, further k-points of its own for the field's response, spin-polarised): 9.6 min on 16 vCPUs (AMD EPYC).", "phono3py and FourPhonon, phonon Boltzmann transport with three-phonon scattering and randomly sampled four-phonon processes, after a fit of force constants to given forces (16 atoms, 441 three-phonon q-points): 12 min on 16 vCPUs (AMD EPYC).", "Together these used 39 vCPU-hours."]}}